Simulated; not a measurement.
{"material": "amorphous SnO₂", "defect": "C in place of O", "method": "These results are calculated by density functional theory, in the hybrid HSE06 unless a key names another functional. The film is modelled by 6 periodic cells, with no surface, which were chosen from 8 for a low energy and a wide gap. First the learned potential PET-MAD-S 1.6 quenched them from the melt at about 60 K/ps, with springs to keep hot anions from pairing. r²SCAN then aged each by keeping whichever of over 100 local disturbances lowered it, and r²SCAN+rVV10 relaxed it to zero stress. Plain r²SCAN then relaxed its atoms once more. Each site is a random O atom of a cell. The film only relaxes about the defect, and isn't melted or annealed with it, so an impurity that was there during growth may be bonded otherwise. Our plane-wave PAW DFT code relaxed each charge at fixed volume and spin, first in r²SCAN (500 eV) from distorted starts and from the neighbouring charges' structures, and then in HSE06 (450 eV) from the best of those, at the k-point (¼, ¼, ¼), with Γ too for the band edges. Spin–orbit coupling and zero-point motion are left out. Charged cells have Kumagai and Oba's correction, and vertical levels that of Gake et al., both in our own code, with the film's dielectric constants from perturbation theory in r²SCAN, at Γ in one to three of its cells.", "known_error": "In our tests, mostly on vacancies, H and main-group guests in oxides and nitrides, a site's thermodynamic level in HSE06 moved by 0.05 eV in VASP at the same structures (root mean square), by 0.2 in a cell four times as large, and by 0.2 with 60% more starts, which moved a mean of six sites by 0.1. Most hardly moved, and a few by 1 eV or more. Those starts moved HSE06's vertical levels by 0.4 eV, and formation energies in both HSE06 and r²SCAN by 0.2, apart from two sites in Si₃N₄. Where we compared them, HSE06's gaps of such cells lay from about 1.5 eV under measured ones (SiO₂ and AlN) to about 1 over (Nb₂O₅), so whether a level near an edge is in a real film's gap isn't settled.", "check_against_measurements": "In HSE06, eleven vertical levels in amorphous oxides were 0.9 eV from measured absorption, photoemission and detrapping energies (root mean square), which misses our bar of 0.6, though an absorption also has the attraction that these leave out. The error in a change was 1.2 eV, against 2.1 for predicting none. HSE06's thermodynamic levels in two silicate glasses failed against redox potentials in melts: under 80% of pairs were in order, and changes were worse than predicting none. A melt compensates each charge and these cells don't, and the errors follow the defect's charge, by about 1 eV for each unit.", "definitions": "A level is the Fermi level at which two relaxed charges are equal in energy, whatever barrier lies between them. A vertical level keeps the atoms of its first charge, and has no attraction between electron and hole. Each method's edges are its own highest filled and lowest empty levels of the same cell with nothing added. They can be tail states, and they and the film's own traps can lie on the miscoordinated atoms that a fast quench leaves. U is the level at which a charge gains an electron less that at which it loses one. It is given only at sites where every carrier is on or beside the defect, so its mean needn't be the difference of the mean levels. A carrier counts as spread if under about half of it lies in a sphere of 15 atoms' volume. So small a cell can't hold a shallow, hydrogen-like state. A state with no unpaired electron is spin-restricted. Each method has its own state of each charge, which is the lowest that it found, except that one with a spread carrier has to be 0.7 eV lower to count, and one with a carrier trapped elsewhere 0.5 eV. Charges that weren't tried can be lower, as the film itself can trap further carriers. A bond is any contact within 0.45 Å of the covalent radii's sum that no third atom bridges at over 80°. Formation energies have the Fermi level at the method's own valence edge, and exchange atoms with graphite and O₂ molecules. They leave out what the glass itself gained, where undoing the defect shows a gain. An atom's spin or share is that in its Voronoi cell.", "charges_tried": ["+2", "+1", "0", "−1", "−2"], "site": "5 of 6", "place_angstrom": [4.66, 9.42, 1.79], "bonds_of_the_O_that_was_there_in_r2scan": "Sn at 1.97, Sn at 2.08, Sn at 2.10 Å", "the_host_cells_atoms_by_number_of_bonds_in_r2scan": {"O": {"2": 4, "3": 64, "4": 2}, "Sn": {"5": 5, "6": 27, "7": 3}}, "structure_before_relaxing_made_from_the_r2scan_host": {"lattice_angstrom": [[10.999, 0.039, -0.393], [0.041, 11.011, -0.173], [-0.396, -0.174, 11.246]], "positions_angstrom": {"O1": [5.16, 1.58, 5.37], "O2": [10.56, 9.31, 7.0], "O3": [10.29, 1.19, 9.83], "O4": [6.79, 6.01, 6.12], "O5": [5.64, 6.59, 3.9], "O6": [10.06, 11.08, 2.39], "O7": [3.19, 2.37, 7.11], "O8": [4.18, -0.29, 0.01], "O9": [5.4, 4.5, 10.66], "O10": [1.7, 9.64, 9.45], "O11": [12.05, 3.11, 1.48], "O12": [3.47, 4.23, 0.75], "O13": [0.71, -0.47, 5.61], "O14": [5.01, 7.01, 1.04], "O15": [10.18, 3.04, 3.73], "O16": [3.31, -0.36, 6.26], "O17": [2.47, 1.65, 10.65], "O18": [0.28, 3.88, 10.77], "O19": [10.92, 8.22, 2.92], "O20": [6.05, 0.03, 3.62], "O21": [4.63, 1.61, 9.23], "O22": [2.58, 7.55, 3.49], "O23": [3.5, 5.84, 5.89], "O24": [7.61, 5.75, 9.21], "O25": [5.0, 4.12, 6.96], "O26": [7.13, 2.93, 7.79], "O27": [7.72, 1.89, 2.9], "O28": [1.8, 4.01, 5.3], "O29": [8.83, 4.14, 5.63], "O30": [1.65, 6.18, 11.36], "O31": [8.1, 6.83, 0.45], "O32": [9.49, 3.71, 8.27], "O33": [7.95, 8.96, 8.23], "O34": [3.22, 4.44, 9.3], "O35": [4.24, 3.69, 3.84], "O36": [2.08, 5.08, 2.97], "O37": [7.77, 4.01, 1.56], "O38": [9.13, 8.02, 5.48], "O39": [1.6, 7.79, 5.93], "O40": [6.19, 11.22, 7.11], "O41": [0.93, 4.31, 7.7], "O42": [1.56, 1.57, 4.4], "O43": [6.83, 9.16, 5.61], "O44": [9.15, 0.39, 7.73], "O45": [7.7, 10.98, 0.9], "O46": [7.83, 8.57, 2.98], "O47": [0.97, 6.83, 8.59], "O48": [8.4, 6.04, 3.49], "O49": [4.33, 9.01, 4.5], "O50": [-0.01, 5.86, 5.43], "O51": [10.19, 6.53, 10.22], "O52": [1.21, 0.37, 1.1], "O53": [1.89, 8.91, 0.87], "O54": [4.59, 9.71, 8.84], "O55": [9.59, 6.15, 7.47], "O56": [-0.06, 1.91, 6.45], "O57": [7.27, 0.79, 9.9], "O58": [8.19, 2.99, 10.65], "O59": [1.47, 0.69, 8.34], "O60": [5.68, 2.21, 1.03], "O61": [6.97, 8.93, -0.85], "O62": [1.99, 10.18, 3.09], "O63": [9.65, 8.79, 0.7], "O64": [3.67, 1.5, 2.64], "O65": [10.3, 5.55, 1.67], "O66": [3.43, 7.5, 10.03], "O67": [6.59, 3.73, 4.27], "O68": [8.82, 11.02, 4.71], "O69": [10.29, 9.07, 9.7], "Sn70": [8.4, 3.98, 3.48], "Sn71": [6.51, 10.19, 8.89], "Sn72": [2.29, 9.3, 4.84], "Sn73": [1.85, 6.11, 4.68], "Sn74": [5.34, 10.54, 5.31], "Sn75": [7.97, 4.87, 7.37], "Sn76": [5.09, 8.84, -0.18], "Sn77": [0.31, 9.62, 1.94], "Sn78": [-0.17, 5.15, 9.22], "Sn79": [7.42, 7.38, 4.67], "Sn80": [8.59, 1.99, 8.88], "Sn81": [2.4, 3.07, 3.42], "Sn82": [10.82, 3.91, 5.6], "Sn83": [-0.12, -0.47, 9.06], "Sn84": [3.07, -0.22, 1.71], "Sn85": [10.83, 7.4, 6.47], "Sn86": [3.59, 5.68, 10.91], "Sn87": [5.25, 4.98, 5.13], "Sn88": [5.58, 2.09, 3.35], "Sn89": [7.99, 10.62, 2.82], "Sn90": [7.33, 4.84, 11.03], "Sn91": [1.1, 7.9, 10.33], "Sn92": [2.93, 4.38, 7.31], "Sn93": [3.11, 0.05, 9.41], "Sn94": [8.58, 7.84, 10.12], "Sn95": [8.66, 9.8, 6.38], "Sn96": [4.52, 3.03, -0.44], "Sn97": [9.34, 7.26, 2.1], "Sn98": [-0.47, 0.97, 4.65], "Sn99": [4.43, 7.76, 2.85], "Sn100": [1.85, 1.08, 6.4], "Sn101": [1.06, 2.13, 0.14], "Sn102": [5.31, 2.14, 7.32], "Sn103": [7.63, 1.91, 0.76], "Sn104": [12.01, 5.13, 0.87], "C105": [4.66, 9.42, 1.79]}}, "gap_in_hse06_ev": 2.3, "gap_in_r2scan_ev": 1.23, "levels": [{"charges": "+2/+1", "above_valence_edge_in_hse06_ev": null, "below_conduction_edge_in_hse06_ev": null, "notes_on_hse06": ["Here there is no value, as a carrier is spread over the cell at charge +1."]}, {"charges": "+1/0", "above_valence_edge_in_hse06_ev": null, "below_conduction_edge_in_hse06_ev": null, "notes_on_hse06": ["Here there is no value, as a carrier is spread over the cell at charge +1."]}, {"charges": "0/−1", "above_valence_edge_in_hse06_ev": null, "below_conduction_edge_in_hse06_ev": null, "notes_on_hse06": ["Here there is no value, as a carrier is spread over the cell at charge −1."]}, {"charges": "−1/−2", "above_valence_edge_in_hse06_ev": null, "below_conduction_edge_in_hse06_ev": null, "notes_on_hse06": ["Here there is no value, as a carrier is spread over the cell at charge −1."]}, {"charges": "+2/0", "above_valence_edge_in_hse06_ev": 3.02, "below_conduction_edge_in_hse06_ev": -0.72, "above_valence_edge_in_r2scan_ev": 2.03, "notes_on_hse06": ["Here it lies above the conduction edge, so charge 0 is at best metastable.", "Here a carrier lies mainly on the film's atoms beyond the defect's first neighbours at charge +2, in a trap that the film has anyway or that the defect made."]}, {"charges": "0/−2", "above_valence_edge_in_hse06_ev": 3.59, "below_conduction_edge_in_hse06_ev": -1.29, "notes_on_hse06": ["Here it lies above the conduction edge, so charge −2 is at best metastable."]}], "vertical_levels": [{"from_charge": "0", "to_charge": "+1", "above_valence_edge_in_hse06_ev": 0.84, "below_conduction_edge_in_hse06_ev": 1.45}, {"from_charge": "−2", "to_charge": "−1", "above_valence_edge_in_hse06_ev": 2.22, "below_conduction_edge_in_hse06_ev": 0.08}], "states_in_hse06": [{"charge": "+2", "unpaired_electrons": 0, "carriers": "some trapped elsewhere in the film", "lowest_of_the_charges_tried_at_fermi_levels": "throughout the gap", "formation_energy_in_r2scan_ev": 1.09, "correction_included_in_hse06_ev": 0.5, "bonds_of_the_added_C": "O at 1.25, O at 1.26, Sn at 2.17 Å", "new_bonds_between_anions": ["O8–C105 at 1.25 Å", "O20–C105 at 1.26 Å"], "trapped_pairs": [{"what": "a pair of electrons", "mainly_on": [{"atom": "Sn84", "share": 0.38, "from_the_added_atom_angstrom": 3.0, "bonds": "O at 2.06, O at 2.08, O at 2.23, O at 2.50 Å"}, {"atom": "O53", "share": 0.11, "from_the_added_atom_angstrom": 4.2, "bonds": "Sn at 1.95, Sn at 2.00, Sn at 2.50 Å"}]}], "unpaired_electrons_tried_in_either_method": [0, 2], "starts": {"HSE06": 2, "r²SCAN": 15}, "largest_force_ev_per_angstrom": 0.021, "relaxed_positions_of_atoms_that_moved_over_0.15_angstrom": {"O1": [5.3, 1.24, 5.32], "O5": [5.55, 6.7, 3.98], "O7": [3.22, 2.39, 6.91], "O8": [6.0, -1.33, 1.47], "O14": [4.7, 7.21, 1.09], "O16": [3.41, -0.26, 7.1], "O17": [2.58, 1.42, 10.77], "O19": [10.95, 8.55, 3.02], "O20": [5.89, -0.65, 3.51], "O21": [4.54, 1.64, 9.11], "O22": [2.46, 7.45, 3.4], "O27": [7.32, 1.57, 2.98], "O28": [1.67, 3.97, 5.24], "O30": [1.75, 6.19, 11.14], "O31": [8.25, 6.69, 0.56], "O34": [3.3, 4.29, 9.28], "O35": [4.18, 3.57, 4.19], "O36": [2.35, 5.0, 2.98], "O37": [7.95, 3.84, 1.63], "O40": [6.12, 11.11, 7.28], "O45": [8.22, 11.09, 0.82], "O46": [8.01, 8.59, 3.0], "O49": [3.82, 9.17, 4.69], "O52": [1.12, 0.37, 0.96], "O53": [1.69, 8.8, 0.83], "O54": [4.73, 10.02, 9.7], "O59": [1.35, 0.81, 8.41], "O60": [5.68, 2.13, 0.87], "O61": [7.21, 8.8, -0.91], "O62": [1.94, 10.26, 2.91], "O65": [10.79, 5.81, 1.86], "O66": [4.08, 7.21, 9.69], "Sn71": [6.67, 10.22, 9.03], "Sn72": [1.69, 9.1, 4.46], "Sn74": [5.09, 10.3, 5.68], "Sn76": [5.32, 8.59, -0.3], "Sn77": [0.24, 9.8, 1.77], "Sn84": [3.05, -0.2, 1.46], "Sn88": [5.46, 2.16, 3.44], "Sn89": [8.15, 10.62, 2.75], "Sn91": [0.9, 7.91, 10.31], "Sn93": [3.09, 0.05, 9.16], "Sn97": [9.51, 7.29, 2.17], "Sn99": [4.3, 7.89, 2.99], "Sn104": [12.32, 5.13, 0.85], "C105": [5.53, 9.59, 2.44]}}, {"charge": "+1", "unpaired_electrons": 1, "carriers": "some spread over the cell", "bonds_of_the_added_C": "O at 1.25, O at 1.26, Sn at 2.17 Å", "new_bonds_between_anions": ["O8–C105 at 1.25 Å", "O20–C105 at 1.26 Å"], "atoms_with_most_spin": [{"atom": "Sn94", "spin": 0.03, "from_the_added_atom_angstrom": 5.3, "bonds": "O at 2.03, O at 2.03, O at 2.14, O at 2.16, O at 2.18, O at 2.33 Å"}], "other_minima": [{"uncorrected_energy_over_this_in_hse06_ev": 1.09, "unpaired_electrons": 1, "carriers": "on or beside the defect"}, {"uncorrected_energy_over_this_in_hse06_ev": 1.25, "unpaired_electrons": 1, "carriers": "on or beside the defect"}], "unpaired_electrons_tried_in_either_method": [1, 3], "starts": {"HSE06": 4, "r²SCAN": 17}, "largest_force_ev_per_angstrom": 0.039, "relaxed_positions_of_atoms_that_moved_over_0.15_angstrom": {"O1": [5.29, 1.25, 5.32], "O5": [5.54, 6.7, 3.97], "O7": [3.21, 2.4, 6.91], "O8": [6.02, -1.36, 1.48], "O9": [5.42, 4.49, 10.82], "O14": [4.7, 7.2, 1.09], "O16": [3.4, -0.25, 7.1], "O17": [2.58, 1.42, 10.78], "O19": [10.94, 8.56, 3.03], "O20": [5.87, -0.64, 3.51], "O21": [4.53, 1.65, 9.11], "O22": [2.44, 7.45, 3.39], "O27": [7.33, 1.57, 2.98], "O28": [1.65, 3.97, 5.22], "O30": [1.75, 6.19, 11.14], "O31": [8.25, 6.7, 0.57], "O34": [3.3, 4.29, 9.29], "O35": [4.17, 3.56, 4.19], "O36": [2.35, 5.0, 2.98], "O37": [7.95, 3.84, 1.63], "O39": [1.5, 7.71, 5.86], "O40": [6.11, 11.11, 7.27], "O45": [8.22, 11.09, 0.81], "O46": [8.01, 8.59, 3.0], "O49": [3.81, 9.16, 4.7], "O52": [1.12, 0.37, 0.96], "O53": [1.69, 8.79, 0.83], "O54": [4.72, 10.03, 9.71], "O59": [1.34, 0.82, 8.42], "O60": [5.68, 2.14, 0.9], "O61": [7.2, 8.8, -0.92], "O62": [1.94, 10.26, 2.92], "O65": [10.79, 5.81, 1.87], "O66": [4.07, 7.2, 9.69], "O67": [6.53, 3.81, 4.14], "Sn71": [6.66, 10.22, 9.03], "Sn72": [1.68, 9.1, 4.47], "Sn74": [5.08, 10.3, 5.67], "Sn76": [5.32, 8.58, -0.3], "Sn77": [0.24, 9.8, 1.77], "Sn84": [3.06, -0.2, 1.48], "Sn88": [5.46, 2.16, 3.42], "Sn89": [8.14, 10.61, 2.74], "Sn91": [0.9, 7.9, 10.31], "Sn93": [3.09, 0.06, 9.16], "Sn97": [9.51, 7.29, 2.17], "Sn99": [4.29, 7.89, 2.99], "Sn104": [12.32, 5.12, 0.85], "C105": [5.5, 9.6, 2.43]}}, {"charge": "0", "unpaired_electrons": 0, "carriers": "on or beside the defect", "formation_energy_in_r2scan_ev": 5.15, "bonds_of_the_added_C": "O at 1.38, Sn at 2.13, Sn at 2.21, Sn at 2.31 Å", "new_bonds_between_anions": ["O20–C105 at 1.38 Å"], "other_minima": [{"uncorrected_energy_over_this_in_hse06_ev": -0.27, "unpaired_electrons": 0, "carriers": "some spread over the cell"}], "unpaired_electrons_tried_in_either_method": [0, 2], "starts": {"HSE06": 2, "r²SCAN": 19}, "largest_force_ev_per_angstrom": 0.037, "relaxed_positions_of_atoms_that_moved_over_0.15_angstrom": {"O1": [5.27, 1.27, 5.26], "O5": [5.54, 6.71, 4.01], "O7": [3.19, 2.46, 6.96], "O8": [3.99, -0.28, -0.09], "O9": [5.41, 4.57, 10.84], "O10": [1.74, 9.63, 9.2], "O14": [4.9, 7.11, 1.15], "O16": [3.46, -0.1, 7.1], "O19": [11.0, 8.54, 3.0], "O20": [5.8, -0.38, 2.97], "O27": [7.44, 1.67, 3.0], "O28": [1.65, 4.0, 5.22], "O31": [8.26, 6.72, 0.57], "O34": [3.35, 4.53, 9.3], "O35": [4.18, 3.53, 4.12], "O36": [2.32, 5.03, 2.98], "O37": [8.01, 3.85, 1.58], "O43": [6.72, 9.18, 5.47], "O45": [7.91, 11.03, 0.82], "O49": [3.84, 9.26, 4.73], "O51": [10.07, 6.39, 10.25], "O54": [4.82, 9.71, 9.08], "O59": [1.36, 0.82, 8.43], "O61": [7.23, 8.86, -0.85], "O62": [1.85, 10.34, 2.99], "O65": [10.77, 5.82, 1.94], "O66": [3.54, 7.62, 10.1], "O67": [6.51, 3.81, 4.1], "Sn71": [6.71, 10.17, 8.95], "Sn72": [1.74, 9.09, 4.5], "Sn74": [5.09, 10.35, 5.72], "Sn76": [5.25, 9.01, -0.1], "Sn77": [0.3, 9.8, 1.75], "Sn91": [1.34, 8.0, 10.26], "Sn93": [3.18, 0.06, 9.25], "Sn97": [9.49, 7.3, 2.19], "Sn99": [4.42, 7.95, 2.93], "Sn104": [12.25, 5.13, 0.86], "C105": [5.03, 9.79, 2.06]}}, {"charge": "−1", "unpaired_electrons": 1, "carriers": "some spread over the cell", "bonds_of_the_added_C": "O at 1.39, Sn at 2.13, Sn at 2.21, Sn at 2.30 Å", "new_bonds_between_anions": ["O20–C105 at 1.39 Å"], "atoms_with_most_spin": [{"atom": "Sn94", "spin": 0.04, "from_the_added_atom_angstrom": 5.4, "bonds": "O at 1.99, O at 2.08, O at 2.09, O at 2.19, O at 2.20, O at 2.48 Å"}], "other_minima": [{"uncorrected_energy_over_this_in_hse06_ev": 0.21, "unpaired_electrons": 1}, {"uncorrected_energy_over_this_in_hse06_ev": 0.92, "unpaired_electrons": 1, "carriers": "on or beside the defect"}], "unpaired_electrons_tried_in_either_method": [1], "starts": {"HSE06": 4, "r²SCAN": 22}, "largest_force_ev_per_angstrom": 0.011, "relaxed_positions_of_atoms_that_moved_over_0.15_angstrom": {"O1": [5.27, 1.27, 5.26], "O5": [5.53, 6.7, 4.01], "O7": [3.19, 2.47, 6.96], "O8": [3.99, -0.28, -0.09], "O9": [5.4, 4.57, 10.85], "O10": [1.75, 9.63, 9.19], "O14": [4.9, 7.11, 1.15], "O16": [3.45, -0.1, 7.09], "O19": [10.99, 8.54, 3.0], "O20": [5.79, -0.37, 2.98], "O27": [7.45, 1.68, 3.0], "O28": [1.64, 4.0, 5.21], "O31": [8.25, 6.73, 0.57], "O34": [3.35, 4.52, 9.31], "O35": [4.17, 3.52, 4.12], "O36": [2.31, 5.03, 2.97], "O37": [8.01, 3.85, 1.58], "O43": [6.71, 9.17, 5.48], "O45": [7.89, 11.01, 0.82], "O49": [3.82, 9.25, 4.74], "O51": [10.06, 6.36, 10.26], "O54": [4.81, 9.7, 9.05], "O59": [1.35, 0.83, 8.43], "O61": [7.2, 8.86, -0.85], "O62": [1.84, 10.34, 2.99], "O64": [3.61, 1.61, 2.56], "O65": [10.76, 5.82, 1.94], "O66": [3.54, 7.61, 10.1], "O67": [6.51, 3.8, 4.1], "Sn71": [6.69, 10.17, 8.95], "Sn72": [1.73, 9.1, 4.5], "Sn74": [5.08, 10.35, 5.72], "Sn76": [5.25, 9.01, -0.09], "Sn77": [0.29, 9.8, 1.74], "Sn91": [1.36, 8.0, 10.26], "Sn93": [3.18, 0.06, 9.24], "Sn97": [9.48, 7.3, 2.18], "Sn99": [4.41, 7.96, 2.94], "Sn104": [12.23, 5.13, 0.86], "C105": [5.03, 9.79, 2.06]}}, {"charge": "−2", "unpaired_electrons": 0, "correction_included_in_hse06_ev": 0.44, "bonds_of_the_added_C": "Sn at 2.03, Sn at 2.10, Sn at 2.12 Å", "other_minima": [{"uncorrected_energy_over_this_in_hse06_ev": -0.68, "unpaired_electrons": 0, "carriers": "some spread over the cell"}], "unpaired_electrons_tried_in_either_method": [0], "starts": {"HSE06": 2, "r²SCAN": 9}, "largest_force_ev_per_angstrom": 0.014, "relaxed_positions_of_atoms_that_moved_over_0.15_angstrom": {"O1": [4.95, 1.55, 5.45], "O5": [5.53, 6.76, 4.11], "O7": [3.1, 2.49, 7.15], "O8": [4.02, -0.17, -0.16], "O10": [1.67, 9.54, 9.31], "O12": [3.34, 4.17, 0.67], "O14": [4.94, 6.42, 1.42], "O16": [3.48, -0.09, 7.07], "O17": [2.42, 1.77, 10.39], "O19": [11.02, 8.54, 3.01], "O20": [6.1, 0.09, 3.88], "O30": [1.7, 6.19, 11.2], "O31": [8.26, 6.75, 0.53], "O33": [7.97, 8.95, 8.04], "O36": [2.24, 5.03, 2.96], "O46": [7.98, 8.58, 3.02], "O49": [3.88, 9.34, 4.67], "O52": [1.34, 0.39, 0.97], "O53": [1.73, 8.83, 0.83], "O54": [4.79, 9.68, 8.98], "O61": [7.21, 8.94, -0.91], "O62": [1.9, 10.32, 2.95], "O65": [10.7, 5.81, 1.8], "O66": [3.83, 7.41, 10.06], "Sn71": [6.67, 10.19, 8.83], "Sn72": [1.85, 9.11, 4.49], "Sn74": [5.21, 10.5, 5.47], "Sn76": [5.2, 9.04, -0.28], "Sn77": [0.29, 9.83, 1.78], "Sn84": [3.26, -0.25, 1.72], "Sn88": [5.55, 2.08, 3.51], "Sn93": [3.12, -0.01, 9.17], "Sn97": [9.49, 7.33, 2.2], "Sn104": [12.25, 5.12, 0.84], "C105": [4.97, 9.48, 1.76]}}]}